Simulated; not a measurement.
{"material": "amorphous Sb₄₅Te₅₅", "family": "selector and phase-change alloys", "design": {"base": "Sb", "second": "Te", "second_percent": 55, "third": null, "third_percent": 0, "fourth": null, "fourth_percent": 0}, "nominal_atomic_percent": {"Sb": 45.0, "Te": 55.0}, "method": "One cell of this glass, which learned potentials quenched from the melt and DFT then relaxed. One cell's values scatter about the glass's. The melts were cooled under a load, which was chosen to bring six trial glasses near their measured densities. So fast a quench leaves more disorder than a real glass has, and the composition may really crystallise or unmix. The cells were relaxed in r²SCAN+rVV10 at one k-point, without spin, first by VASP and then more tightly by our DFT code, which moved this cell's atoms by up to 1.59 Å. The density, the neighbours, the spectrum and HSE06's levels are our DFT code's, of the cells as it left them. The moduli, the formation energy and any dielectric constant are VASP's, of the cells as VASP had left them. A cell counts as relaxed if no force is over 0.15 eV/Å. A learned potential proposes how the ions follow a strain or a field, and directions in which it slides are pinned. That can leave one cell's modulus a fifth too high. The moduli are Voigt's averages, an upper bound. Neighbours are counted within 0.4 Å of the sum of their covalent radii but not across four-membered rings, and their means are over the atoms. The mean bond length averages each kind of bond's median. The formation energy is from the elements' crystals and molecules, whose runs had their own cutoff and k-meshes, with no correction. The electrons' responses are plain r²SCAN's. The spectrum is our DFT code's, of independent electrons on a 2×2×2 mesh, with the empty bands raised by HSE06's shift. Tauc's line is fitted where α is 100,000 to 400,000 per cm. The index is at 1550 nm, from that spectrum alone. The index leaves out the defects' absorption, below the Tauc gap or under 0.25 eV in r²SCAN. From that cut up to the foot of the range of Tauc's fit, or to 0.2 eV above the cut if that is higher, ε₂ is capped by a curve of Tauc's form, (1 − cut/E)², which is scaled to meet the spectrum there, so that ε₂ falls to zero with no step. That shape is a choice. The cut, and the share of ε₂ that the cap keeps, are the whole glass's. A nearly gapless cell's index can be a fifth from the others'.", "check_against_measurements": {"summary": "Against measurements on chalcogenide films and glasses, this method's mean error, and its root-mean-square error in a change, were: density 3% low and 4% (32 cases, and 1 with no value); Young's modulus 14% low and 20% (32 cases); index 7% high and 11% (18 cases); dielectric constant κ 4% high and 24% (8 cases, and 2 with no value); Tauc gap 22% low and 29% (27 cases). Over amorphous materials of all sorts, they were 1% high and 2% for 50 bond lengths, and 1% high and 13% for 53 coordination numbers. Between like materials the Tauc gap did no better than predicting no change. There were too few cases to judge dielectric constant κ. No formation energy or thermal conductivity was compared. The check didn't have the cap on the spectrum, or our DFT code's relaxation, spectra and levels, so the errors with those are untested.", "properties": {"density": {"bar": "met", "least_change_taken_as_resolved": "10%"}, "Young's modulus": {"bar": "missed, with an error in a change of 20%, against a bar of 13% and 44% for predicting no change", "least_change_taken_as_resolved": "22%"}, "refractive index": {"bar": "missed, with an error in a change of 11%, against a bar of 3.5% and 22% for predicting no change", "least_change_taken_as_resolved": "13%"}, "mean bond length": {"bar": "missed, with an error in a change of 2.7% among films, against a bar of 2% and 22% for predicting no change", "least_change_taken_as_resolved": "4%"}, "mean coordination number": {"bar": "missed, with an error in a change of 13% (15% among films), against a bar of 10% and 69% for predicting no change", "least_change_taken_as_resolved": "17%"}}, "failed": {"Tauc gap, between like materials": "an error in a change of 29%, against a bar of 9% and 24% for predicting no change"}}, "atoms_in_the_cell": {"Sb": 44, "Te": 54}, "density_g_per_cm3": 5.831, "youngs_modulus_gpa": null, "mean_coordination": 2.592, "mean_bond_length_angstrom": 2.873, "formation_energy_ev_per_atom": 0.017, "refractive_index": 4.812, "tauc_gap_ev": 0.733, "bulk_modulus_gpa": null, "shear_modulus_gpa": null, "hse06_gap_between_levels_at_gamma_ev": null, "failures": ["It gave no response to a field. As VASP had left it, its gap in r²SCAN is under 0.25 eV, which is too narrow for a finite field."], "structure_from_the_learned_potential": {"cubic_cell_side_angstrom": 14.878, "positions_angstrom": {"Sb": [[3.995, 2.441, 4.38], [13.683, 10.027, 1.815], [1.683, 8.189, 8.157], [1.089, 1.117, 7.003], [8.334, 10.935, 13.234], [2.164, 1.594, 11.205], [5.555, 4.491, 9.899], [12.167, 12.371, 13.756], [14.714, 13.588, 14.487], [1.567, 8.229, 0.119], [9.112, 10.41, 8.752], [12.668, 5.864, 3.014], [5.977, 14.263, 3.179], [7.804, 7.511, 3.816], [4.242, 4.798, 1.302], [11.308, 0.881, 0.587], [10.837, 9.025, 12.04], [13.712, 2.282, 1.494], [7.986, 2.571, 12.693], [4.643, 2.883, 12.055], [1.65, 12.279, 9.291], [9.003, 14.025, 11.391], [12.39, 14.614, 5.226], [8.696, 6.391, 6.336], [5.442, 8.218, 13.874], [13.183, 10.526, 8.471], [7.878, 5.273, 11.579], [5.296, 10.403, 9.094], [4.693, 13.632, 6.604], [7.875, 3.452, 3.3], [5.274, 6.684, 7.096], [14.318, 11.484, 4.26], [8.547, 13.482, 6.166], [9.128, 1.781, 10.137], [8.706, 13.488, 2.741], [12.814, 14.545, 9.541], [2.758, 12.507, 1.679], [5.56, 11.631, 13.648], [0.886, 5.519, 9.355], [12.071, 4.556, 11.666], [1.246, 5.27, 5.257], [2.446, 1.606, 0.323], [10.167, 9.361, 3.895], [12.249, 3.305, 7.36]], "Te": [[10.371, 4.799, 9.39], [3.052, 0.11, 8.942], [11.339, 8.364, 9.258], [11.365, 11.684, 1.503], [10.042, 3.245, 14.556], [3.092, 14.56, 13.106], [1.887, 3.807, 2.74], [10.613, 0.561, 7.343], [3.036, 3.491, 6.969], [4.021, 7.99, 1.513], [3.718, 11.647, 11.139], [6.047, 14.413, 13.749], [1.797, 11.02, 14.321], [0.416, 9.686, 10.24], [7.188, 12.953, 8.67], [2.75, 7.498, 12.561], [3.254, 10.999, 7.08], [14.537, 14.051, 2.419], [6.788, 9.046, 6.641], [11.398, 0.666, 11.984], [14.369, 13.404, 7.128], [5.444, 11.412, 1.592], [11.559, 8.088, 1.653], [10.2, 0.962, 3.231], [2.587, 14.617, 4.788], [14.407, 1.516, 13.749], [8.727, 13.825, 14.766], [14.093, 2.315, 9.348], [6.459, 5.601, 14.069], [9.186, 3.671, 5.812], [2.472, 4.077, 13.727], [10.813, 12.105, 10.322], [10.564, 11.444, 6.282], [0.159, 7.384, 3.374], [14.217, 9.206, 6.158], [13.755, 2.267, 4.972], [13.473, 4.905, 0.453], [5.227, 2.028, 1.227], [3.166, 7.395, 5.306], [13.797, 5.804, 7.358], [6.266, 1.806, 9.43], [4.184, 7.706, 9.595], [11.232, 7.551, 5.789], [8.109, 9.018, 0.343], [6.5, 1.067, 5.516], [9.205, 5.665, 2.148], [14.75, 13.48, 11.339], [6.221, 11.914, 4.864], [14.145, 6.462, 11.451], [5.631, 5.051, 4.023], [10.661, 6.458, 13.243], [13.311, 9.834, 13.214], [2.101, 10.7, 3.697], [7.484, 9.117, 11.093]]}}, "structure_relaxed_by_dft": {"cubic_cell_side_angstrom": 15.165, "positions_angstrom": {"Sb": [[4.006, 2.684, 4.482], [13.964, 10.66, 2.152], [1.84, 8.277, 8.565], [1.059, 1.144, 7.239], [8.447, 11.253, 13.124], [2.336, 1.884, 11.254], [6.085, 4.606, 9.852], [12.162, 12.543, 14.149], [14.808, 13.795, 14.202], [1.759, 8.74, 0.688], [9.743, 10.595, 8.641], [12.605, 5.974, 3.13], [6.021, 14.658, 3.174], [7.982, 7.491, 3.657], [4.069, 4.898, 0.9], [11.27, 1.019, 0.825], [11.244, 9.239, 12.329], [13.87, 2.145, 1.555], [8.192, 2.67, 13.019], [4.97, 2.947, 11.913], [2.498, 12.445, 10.259], [8.969, 14.042, 11.27], [12.607, 14.989, 5.408], [8.683, 6.799, 6.381], [5.255, 8.277, 14.097], [14.006, 10.798, 9.181], [8.227, 5.331, 11.767], [5.629, 10.111, 8.661], [4.7, 13.989, 6.621], [7.984, 3.455, 3.64], [5.046, 6.322, 6.753], [14.754, 11.572, 4.801], [9.092, 13.64, 6.05], [9.278, 1.662, 10.534], [8.63, 13.576, 2.592], [12.804, 15.078, 9.804], [2.48, 12.787, 1.916], [5.661, 11.816, 13.777], [0.824, 5.557, 9.508], [12.291, 4.729, 11.877], [0.95, 5.227, 5.256], [2.413, 1.488, 0.19], [10.224, 9.417, 3.871], [12.522, 3.46, 7.633]], "Te": [[10.427, 5.166, 9.713], [3.034, 0.083, 9.167], [12.058, 8.686, 9.647], [11.608, 12.171, 1.76], [10.405, 3.371, 14.657], [3.073, 15.036, 13.096], [1.852, 3.811, 2.876], [10.641, 0.607, 7.279], [3.171, 3.572, 7.072], [4.391, 8.511, 1.653], [5.264, 12.247, 10.946], [6.105, 14.581, 14.207], [2.059, 11.336, 14.664], [0.908, 9.736, 10.869], [7.635, 12.863, 8.35], [2.586, 7.472, 13.421], [3.132, 11.393, 7.653], [14.962, 13.634, 2.219], [5.893, 9.003, 5.928], [11.267, 0.302, 12.388], [14.462, 13.96, 7.48], [6.915, 11.247, 1.659], [11.829, 8.355, 1.762], [10.227, 1.156, 3.402], [2.467, 14.961, 5.083], [14.484, 1.474, 14.03], [8.796, 14.398, 15.056], [14.199, 2.53, 9.717], [6.366, 5.713, 14.336], [8.981, 4.007, 6.22], [2.247, 3.959, 14.003], [11.1, 12.38, 10.355], [11.253, 11.819, 6.194], [15.023, 7.364, 3.634], [14.575, 9.403, 6.714], [13.959, 2.37, 5.255], [13.699, 4.814, 0.72], [5.14, 2.277, 1.067], [2.758, 7.376, 5.523], [13.972, 5.945, 7.592], [6.398, 1.804, 9.613], [4.414, 7.681, 9.697], [11.298, 7.771, 5.898], [8.344, 9.387, 0.183], [6.67, 0.896, 5.551], [9.369, 5.511, 2.247], [14.813, 13.764, 11.294], [5.614, 12.22, 4.6], [14.493, 6.491, 11.698], [5.555, 5.145, 3.994], [11.125, 6.7, 13.569], [13.606, 10.181, 13.61], [2.1, 10.667, 3.743], [8.023, 9.461, 10.943]]}}, "structure_as_vasp_had_left_it": {"cubic_cell_side_angstrom": 15.144, "positions_angstrom": {"Sb": [[4.188, 2.565, 4.554], [13.913, 10.409, 1.872], [1.637, 8.37, 8.166], [1.194, 1.216, 7.18], [8.487, 11.112, 13.521], [2.309, 1.934, 11.309], [5.983, 4.673, 10.066], [12.451, 12.548, 13.941], [15.006, 13.812, 14.605], [1.71, 8.634, 0.266], [9.298, 10.494, 8.919], [12.934, 6.04, 3.1], [6.015, 14.523, 3.256], [7.926, 7.599, 3.852], [4.283, 4.907, 1.188], [11.415, 0.903, 0.701], [11.162, 9.259, 12.241], [13.928, 2.199, 1.561], [8.234, 2.589, 13.011], [4.829, 3.126, 12.2], [1.722, 12.443, 9.428], [9.104, 14.143, 11.486], [12.561, 14.752, 5.387], [8.777, 6.431, 6.387], [5.549, 8.311, 14.191], [13.428, 10.663, 8.596], [8.275, 5.31, 11.893], [5.254, 10.467, 9.208], [4.788, 13.939, 6.777], [8.111, 3.602, 3.219], [5.338, 6.783, 7.261], [14.666, 11.635, 4.413], [8.727, 13.609, 6.306], [9.298, 1.719, 10.454], [8.712, 13.702, 2.682], [13.05, 14.81, 9.767], [2.761, 12.801, 1.836], [5.691, 11.889, 13.898], [0.761, 5.613, 9.333], [12.253, 4.749, 11.877], [1.407, 5.425, 5.269], [2.484, 1.659, 0.211], [10.301, 9.511, 4.066], [12.437, 3.25, 7.569]], "Te": [[10.333, 5.091, 9.75], [3.046, 0.177, 9.186], [11.666, 8.515, 9.47], [11.577, 11.946, 1.466], [10.348, 3.303, 14.767], [3.133, 15.064, 13.148], [1.946, 3.769, 2.977], [10.697, 0.354, 7.417], [3.244, 3.576, 7.064], [4.189, 8.303, 1.58], [3.769, 11.823, 11.291], [6.149, 14.699, 13.96], [2.021, 11.415, 14.595], [0.466, 9.865, 10.32], [7.371, 12.982, 8.758], [2.714, 7.617, 13.018], [3.245, 11.134, 7.243], [14.968, 14.026, 2.35], [6.775, 9.16, 6.726], [11.492, 0.443, 12.246], [14.627, 13.803, 7.284], [5.644, 11.721, 1.577], [11.893, 8.334, 1.786], [10.267, 0.901, 3.3], [2.659, 14.988, 5.029], [14.57, 1.508, 14.044], [8.805, 14.205, 15.045], [14.221, 2.374, 9.629], [6.413, 5.637, 14.413], [9.318, 3.734, 5.778], [2.439, 4.161, 13.989], [11.006, 12.278, 10.402], [10.797, 11.582, 6.327], [0.234, 7.422, 3.417], [14.414, 9.265, 6.256], [13.787, 2.218, 5.196], [13.731, 4.865, 0.618], [5.244, 2.205, 1.079], [3.322, 7.524, 5.384], [13.867, 5.744, 7.403], [6.411, 1.924, 9.702], [4.088, 7.76, 9.722], [11.294, 7.674, 5.962], [8.228, 9.092, 0.295], [6.642, 0.912, 5.741], [9.413, 5.868, 2.143], [14.93, 13.605, 11.496], [5.99, 12.173, 4.872], [14.418, 6.525, 11.554], [5.792, 5.111, 3.998], [10.997, 6.719, 13.53], [13.631, 10.052, 13.406], [2.127, 10.763, 3.667], [7.717, 9.435, 11.245]]}}, "notes_on_the_results": {"why_null": "Values of hse06_gap_between_levels_at_gamma_ev, youngs_modulus_gpa, bulk_modulus_gpa and shear_modulus_gpa that aren't known to be sound are left out."}, "run_times": ["melt and quench on a learned NEP in LAMMPS, and an anneal on PET-MAD-S 1.6, 6 runs (98 to 102 atoms): 943 to 1,427 s each on 4 vCPUs (AMD EPYC).", "r²SCAN+rVV10 relaxation in our DFT code, 6 runs (98 to 102 atoms): 57 to 340 s each on 8 vCPUs (AMD EPYC).", "r²SCAN optical spectrum and HSE06 levels in our DFT code, 6 runs (98 to 102 atoms): 141 to 303 s each on 16 vCPUs (AMD EPYC, Intel Xeon)."]}